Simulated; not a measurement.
{"formula": "PdC6N2H18Cl2", "space_group": "C2/m", "property": "spin–orbit splittings at the band edges", "method": {"name": "r²SCAN with spin–orbit coupling", "program": "dft", "known_error": "In our tests on 11 semiconductors with no atom heavier than tellurium, r²SCAN's split-off energies were typically 5% under the measured ones (in Carrier and Wei, arXiv:cond-mat/0403409), while its gaps are usually too narrow, and its spin splittings have had only one test against measurement (Sakano et al., arXiv:1205.3005)."}, "notes": ["The bands, and so the gap, were made self-consistent with spin–orbit coupling, with no atom moved.", "The crystal has an inversion, which with time reversal keeps every level twofold, so no band's spins are split.", "Coordinates of k are in the reciprocal axes of the conventional cell.", "The remaining notes are on the crystal's structure and ground state.", "In a crystal of molecules, the gap in r²SCAN+rVV10 was typically 35 to 45% narrower than by G₀W₀ in our tests."], "caution": "Some of these results are doubtful; see the notes after them.", "values": {"r²SCAN_gap_without_the_coupling_eV": 2.54, "r²SCAN_gap_with_the_coupling_eV": 2.48, "valence_top_at": "near k = (0.99, 0.01, 0.11)", "conduction_bottom_at": "near k = (1, 0, −0.49)", "valence_spin_splitting_meV": 0, "valence_spin_splitting_coefficient_α_eV_Å": 0, "conduction_spin_splitting_meV": 0, "conduction_spin_splitting_coefficient_α_eV_Å": 0}, "structure": {"cell": {"a": 8.785, "b": 8.177, "c": 7.469, "beta": 92.6}, "sites": [["N", "4i", 0.1951, 0, 0.8613], ["H", "4i", 0.3711, 0, 0.2804], ["H", "8j", 0.0953, 0.1079, 0.6323], ["H", "8j", 0.1225, 0.3928, 0.4022], ["H", "8j", 0.2019, 0.1076, 0.3192], ["H", "8j", 0.2399, 0.4006, 0.1021], ["Pd", "2a", 0, 0, 0], ["C", "4i", 0.1645, 0, 0.6655], ["C", "4i", 0.2695, 0, 0.359], ["C", "4i", 0.3084, 0, 0.5596], ["Cl", "4g", 0, 0.2816, 0]], "relaxed_in": "r²SCAN+rVV10", "starting_structure": "a measured one from the Crystallography Open Database"}, "ground_state": {"method": "r²SCAN+rVV10", "program": "dft", "energy_above_hull_meV_per_atom": 90, "magnetic_order": "none"}, "notes_on_the_results": {"notes": ["Without the coupling, the valence edge at the zone-boundary point k = (1, 0, 0) has three levels within 274 meV. With it, the second pair of levels there lies 240 meV lower than the first, and the third 385 meV lower. The closest fit to one threefold level has a split-off energy of 232 meV, with the reverse of the coupling's sign in p orbitals. That doesn't count as a value, since unrelated levels can fit an energy so far under their spread by chance.", "Without the coupling, the conduction edge isn't a threefold level that lies clear of the other bands, so it gets no split-off energy.", "The remaining notes are on the crystal's structure and ground state.", "Its volume ends 6% smaller than in the measured structure from which it began. The calculation leaves out thermal and zero-point expansion."]}, "run_times": {"this_property": ["r²SCAN single point (29 atoms, 32 k-points): 10 s on 4 vCPUs (Intel Xeon).", "r²SCAN single point (29 atoms, 144 k-points): 16 s on 16 vCPUs (Intel Xeon).", "r²SCAN single point with band energies, 2 runs (29 atoms, 32 k-points): 5 s (bands at 36 k-points) and 7 s (bands at 86 k-points) on 16 vCPUs.", "r²SCAN+SOC single point with band energies (29 atoms, 32 k-points, with a search for the band edges over many further k-points): 7 s on 16 vCPUs (AMD EPYC).", "Together these used 10 vCPU-minutes."]}}